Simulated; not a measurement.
{"formula": "La2O2(O2)", "space_group": "Immm", "property": "refractive index and optical absorption", "method": {"name": "r²SCAN by independent particles, moved to HSE06's gap, without excitons, local fields, phonons or spin–orbit coupling", "program": "dft", "known_error": "In our tests on 54 crystals with direct gaps over 1.2 eV, it missed the refractive index measured below the gap by 3% on average, while Abbe numbers were about a quarter too high, and absorption near the edge was often only half the measured."}, "notes": ["r²SCAN misplaces the f levels of La, so the transitions from or to them are unreliable.", "Coordinates of k are in the reciprocal axes of the conventional cell.", "The remaining notes are on the crystal's structure and ground state.", "The gap in r²SCAN is typically 20 to 30% too narrow, by our tests."], "structure": {"cell": {"a": 3.738, "b": 4.418, "c": 12.002}, "sites": [["La", "4i", 0, 0, 0.3513], ["O", "4g", 0, 0.331, 0], ["O", "4j", 0.5, 0, 0.2301]], "relaxed_in": "r²SCAN", "starting_structure": "a calculated one from the Alexandria database"}, "values": {"refractive_index_at_long_wavelengths": 1.91, "electronic_permittivity": 3.66, "refractive_index_at_589_nm": 1.94, "refractive_index_at_589_nm_by_polarisation": {"along a": 1.96, "along b": 1.95, "along c": 1.92}, "birefringence_at_long_wavelengths": 0.036, "birefringence_at_589_nm": 0.039, "abbe_number": 41, "onset_of_direct_absorption_at_1_per_μm_eV": 5.39, "onset_above_band_gap_eV": 0.88, "onset_of_direct_absorption_at_10_per_μm_eV": 6.08, "direct_absorption_at_589_nm_per_μm": 0, "efficiency_of_an_ideal_solar_cell_0.5_μm_thick_by_direct_absorption_percent": 0.0}, "ground_state": {"method": "r²SCAN", "program": "dft", "energy_above_hull_meV_per_atom": 78, "magnetic_order": "none"}, "notes_on_the_results": {"notes": ["Every transition is moved up by 1.11 eV, which makes the least direct gap 4.51 eV, as in HSE06. That is also its band gap.", "The transition across r²SCAN's least direct gap, at the zone-boundary point k = (0, 0, 1), is forbidden or nearly so: its Kane energy 2|p|²/m is under 0.01 eV. No transition at that point up to 3.0 eV higher has a mean Kane energy of 1 eV.", "Direct absorption that is under 1 per μm, but can still matter in a thick piece, begins at the least direct gap of 4.51 eV.", "Some polarisation reaches 1 per μm at 5.38 eV, and at 5.72 eV all of them do, a spread of 0.34 eV. By axis, it is first reached at 5.38 eV along a, 5.72 eV along b and 5.38 eV along c.", "Up to 12 eV, the mean ε₂, smoothed, has peaks of 4.4 at 7.4 eV, 3.8 at 8.2 eV, 4.9 at 9.4 eV and 6.7 at 11.0 eV.", "The onsets share the error of HSE06's gap. In our tests on crystals other than halides to which it gave 4 to 6 eV, HSE06 missed 14 measured band gaps by 0.4 eV on average, nearly always too narrow, and 28 edges of absorption by as much, either way.", "The remaining notes are on the crystal's structure and ground state.", "The crystal lies 78 meV per atom above another structure of this formula, one built by analogy with a form of NdO₂, in space group C2/m."]}, "run_times": {"this_property": ["HSE06 single point with band energies (6 atoms, 64 k-points, bands at 3 k-points): 10 s on 16 vCPUs (AMD EPYC).", "r²SCAN single point with independent-particle optics, 2 runs (6 atoms, 200 k-points): 9 s (1 k-point for the optics, 35 empty bands) and 2.8 min (45 empty bands) on 4 vCPUs (AMD EPYC).", "Together these used 14 vCPU-minutes."]}}